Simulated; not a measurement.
{"formula": "Ba2Mg(OH)6", "space_group": "P2_1/c", "property": "refractive index and optical absorption", "method": {"name": "r²SCAN by independent particles, moved to HSE06's gap, without excitons, local fields, phonons or spin–orbit coupling", "program": "dft", "known_error": "In our tests on 54 crystals with direct gaps over 1.2 eV, it missed the refractive index measured below the gap by 3% on average, while Abbe numbers were about a quarter too high, and absorption near the edge was often only half the measured."}, "notes": ["The onsets share the error of HSE06's gap. In our tests on 19 crystals other than halides to which it gave over 6 eV, HSE06 missed the measured gap, mostly an edge of absorption, by 0.65 eV on average, and was usually too narrow.", "The remaining notes are on the crystal's structure and ground state.", "The gap in r²SCAN is typically 20 to 30% too narrow, by our tests."], "values": {"refractive_index_at_long_wavelengths": 1.69, "electronic_permittivity": 2.86, "refractive_index_at_589_nm": 1.71, "refractive_index_at_589_nm_by_polarisation": {"nearly perpendicular to the bc plane": 1.7, "along b": 1.71, "at 7° from c": 1.72}, "birefringence_at_long_wavelengths": 0.017, "birefringence_at_589_nm": 0.017, "abbe_number": 59, "onset_of_direct_absorption_at_1_per_μm_eV": 6.53, "onset_above_band_gap_eV": 0.05, "onset_of_direct_absorption_at_10_per_μm_eV": 7.51, "direct_absorption_at_589_nm_per_μm": 0, "efficiency_of_an_ideal_solar_cell_0.5_μm_thick_by_direct_absorption_percent": 0.0}, "structure": {"cell": {"a": 6.299, "b": 6.078, "c": 10.128, "beta": 126.24}, "sites": [["Ba", "4e", 0.2685, 0.0421, 0.7579], ["Mg", "2a", 0, 0, 0], ["O", "4e", 0.1766, -0.002, 0.2553], ["O", "4e", 0.2383, 0.739, 0.0376], ["O", "4e", 0.3086, 0.217, 0.0435], ["H", "4e", 0.2624, 0.167, 0.4654], ["H", "4e", 0.2598, 0.6764, 0.9587], ["H", "4e", 0.3554, 0.556, 0.8201]], "relaxed_in": "r²SCAN", "starting_structure": "a guess, made by putting other elements into another crystal's structure, and relaxing or resizing it with learned potentials"}, "ground_state": {"method": "r²SCAN", "program": "dft", "energy_above_hull_meV_per_atom": 0, "magnetic_order": "none"}, "notes_on_the_results": {"notes": ["Every transition is moved up by 1.05 eV, which makes the least direct gap 6.48 eV, as in HSE06. That is also its band gap.", "The transition across r²SCAN's least direct gap, at Γ, is allowed: its Kane energy 2|p|²/m is 2.18 eV, as a mean over polarisations. Another strong transition lies only 0.06 eV higher, and isn't counted.", "Some polarisation reaches 1 per μm at 6.49 eV, and at 6.85 eV all of them do, a spread of 0.37 eV. The first polarisation lies along b and the last at 10° from c, 90° apart.", "Up to 13 eV, the mean ε₂, smoothed by 0.1 eV, has a peak of 3.7 at 9.2 eV."]}, "run_times": {"this_property": ["HSE06 single point with band energies, 2 runs (30 atoms, 3×3×3 k-mesh): 21 s (bands at 1 k-point) and 22 s (bands at 7 k-points) on 16 vCPUs (Intel Xeon).", "r²SCAN single point with independent-particle optics (30 atoms, 60 k-points, 30-point k-mesh for the optics, 167 bands, k·p interpolation between the k-points): 18 s on 16 vCPUs (AMD EPYC).", "r²SCAN single point with independent-particle optics (30 atoms, 60 k-points, 1 k-point for the optics, 70 empty bands): 11 s on 16 vCPUs (AMD EPYC).", "Together these used 19 vCPU-minutes."]}}